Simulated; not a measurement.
{"formula": "La3BO3N2", "space_group": "Pnma", "property": "point defect", "of": {"defect": "B vacancy"}, "method": {"name": "DD-RSH-CAM supercell at one k-point, with the atoms held where r²SCAN left them after a search in PBEsol, and corrected for its size", "program": "VASP 6.6.1, with our DFT code for the band gap and the permittivities, and pydefect 0.10.1 for the correction"}, "notes": ["Charges from +3 to −3 were calculated, in a supercell of 108 atoms whose images lie 11.0 Å apart. There, at one mean-value k-point, away from Γ, VASP relaxed 41 defect structures with PBEsol, and then, with r²SCAN, the best at each charge that the defect held. A relaxation stops, often at its first step in the second functional, once it is predicted to gain under 4 meV more in the first or 8 meV in the second, and that gain is counted. One that runs out of steps may have up to 50 meV left. The size correction (after Kumagai and Oba) uses a static permittivity of 23 to 28 by axis.", "Only the nearest neighbours are listed, so longer bonds may be left out.", "The remaining notes are on the crystal's structure and ground state.", "The gap in r²SCAN is typically 20 to 30% too narrow, by our tests."], "caution": "Some of these results are doubtful; see the notes after them.", "structure": {"cell": {"a": 12.721, "b": 3.706, "c": 11.029}, "sites": [["La", "4c", 0.1146, 0.25, 0.1101], ["La", "4c", 0.1275, 0.25, 0.7253], ["La", "4c", 0.3844, 0.25, 0.9172], ["B", "4c", 0.2902, 0.25, 0.4181], ["O", "4c", 0.4032, 0.25, 0.4211], ["O", "4c", 0.4464, 0.25, 0.7102], ["O", "4c", 0.4668, 0.25, 0.1102], ["N", "4c", 0.2329, 0.25, 0.5319], ["N", "4c", 0.2384, 0.25, 0.3002]], "relaxed_in": "r²SCAN", "starting_structure": "a calculated one from the Materials Project"}, "values": {"host_band_gap_eV": 2.69, "stable_charges": null, "transition_levels": [{"charges": "+3/+2", "above_valence_band_eV": 1.28, "below_conduction_band_eV": 1.4}, {"charges": "+2/+1", "above_valence_band_eV": 1.73, "below_conduction_band_eV": 0.96}, {"charges": "+1/0", "above_valence_band_eV": 1.88, "below_conduction_band_eV": 0.81}, {"charges": "0/-3", "above_valence_band_eV": null, "below_conduction_band_eV": null}]}, "ground_state": {"method": "r²SCAN", "program": "our DFT code", "energy_above_hull_meV_per_atom": 7, "magnetic_order": "none"}, "notes_on_the_results": {"notes": ["VASP then ran DD-RSH-CAM on seven of the defect's structures and on the perfect cell, with the atoms held. Those are the states that were stable in r²SCAN or might become so, and the hybrid hasn't tested any other charge. The valence-band top is the perfect cell's highest level, moved by r²SCAN's step from its k-point to the true top, and the gap of 2.7 eV is DD-RSH-CAM's by our DFT code. DD-RSH-CAM's share of exact exchange falls from 100% at short range to 19% at long range, which is the inverse of the crystal's electronic permittivity, and is half way between at 0.3 Å.", "The study in r²SCAN has these doubts. The closed shell at a charge of −1 came out unstable beside a stable open one, from whose structure it wasn't started. So a lower form or spin of it may have been missed, and its energy and levels aren't settled. With the Fermi level at the valence-band top, N on B's site and a distant vacancy of N together cost 0.6 eV less, so there this vacancy may turn into such a pair. The hybrid ran only on its structures, so a level beside a charge of −1 isn't settled here either.", "As the Fermi level rises through the gap, the defect's charge seems to go from +3 to +2, then +1, then 0, then −3. (+3/+2) lies 1.28 eV above the valence-band top and 1.40 eV below the conduction-band bottom. (+2/+1) lies 1.73 eV above the valence-band top and 0.96 eV below the conduction-band bottom. (+1/0) lies 1.88 eV above the valence-band top and 0.81 eV below the conduction-band bottom. (0/−3) isn't settled, and came out 2.48 eV above the valence-band top and 0.21 eV below the conduction-band bottom. It takes more than one electron at once (negative U), and there the charge −1 lies 0.05 eV higher and −2 lies 0.20 eV higher.", "Counting from the valence-band top, the study from r²SCAN's energies, in HSE06's gap of 2.1 eV, has (+3/+2) at 0.78 eV; (+2/+1) at 1.13 eV; (+1/0) at 1.49 eV; (0/−3) at 1.90 eV. That puts (+3/+2) 1.37 eV, (+2/+1) 1.02 eV, (+1/0) 0.66 eV and (0/−3) 0.25 eV below HSE06's conduction-band bottom. Not all of that study's levels are settled.", "At a charge of −3, its nearest O (at first 1.44 Å away) moves about 0.45 Å outwards, and its 2 nearest N (at first 1.45 Å away) move about 0.3 Å outwards. At a charge of 0, with one unpaired electron and 78% of the atoms' spin on two N, one N atom nearby moves 1.7 Å, into the empty site, and then has 1 N at 1.29 Å. At a charge of +1, one N atom nearby moves 1.6 Å, into the empty site, and then has 1 N at 1.23 Å. At a charge of +2, with one unpaired electron and 80% of the atoms' spin on two N, one N atom nearby moves 1.4 Å, into the empty site, and then has 1 N at 1.31 Å and 1 O at 1.48 Å. At a charge of +3, one N atom nearby moves 1.4 Å, into the empty site, and then has 1 N at 1.24 Å and 1 O at 1.41 Å.", "At a charge of +3, DD-RSH-CAM leaves a force of 1.2 eV/Å, net of any in the perfect cell, on an atom, so that state might gain up to some tenths of an eV by relaxing.", "At a charge of −1 or above, the vacancy's holes can bond the anions around it in many ways. So further starting structures brought those anions together, or moved one towards the empty site. The most promising new structures, if any, were also relaxed in r²SCAN, and count where it finds them clearly lower. A still lower one isn't ruled out. Much of the conduction-band bottom lies on La, whose 4f levels r²SCAN misplaces, so the defect's levels are less sure than usual. That near the conduction-band bottom, and at so high a charge, (0/−3) may not lie in the gap at all, given the error of the correction for the cell's size. Not every starting structure settled in the search for a distortion that traps an electron at a charge of +1, so a lower state at a charge of 0 may have been missed.", "The charge +1 is stable by only 0.07 eV, which is within this method's error, so it may not be stable at all. In our tests on nine oxides of Zn, Cd or main-group metals, DD-RSH-CAM's gap was always wider than the measured one, by 0.7 eV on average. So this gap may be too wide, and levels may lie nearer one edge or both than is given."], "on_the_method": {"known_error": "This sort of defect wasn't checked systematically, but donors' levels deeper than 0.1 eV were 0.4 eV from measured ones on average, and anion vacancies' 0.2 eV."}}, "run_times": {"this_property": ["Our DFT code, r²SCAN DFPT permittivity and Born charges with their ground state (36 atoms, 60 k-points, further k-points of its own for the field's response): 4.1 min on 16 vCPUs (AMD EPYC).", "Our DFT code, RPA@r²SCAN dielectric matrix at one q-point with its ground state (36 atoms, 3 k-points, 2,169 empty bands, 100 eV screening cutoff): 3.7 min on 16 vCPUs (Intel Xeon).", "Our DFT code, DD-RSH-CAM single point (36 atoms, 32 k-points): 3.7 min on 32 vCPUs (Intel Xeon).", "Our DFT code, r²SCAN single point (36 atoms, 20 k-points): 28 s on 4 vCPUs (AMD EPYC).", "Our DFT code, HSE06 single point (36 atoms, 32 k-points): 4.6 min on 32 vCPUs (AMD EPYC).", "Our DFT code, r²SCAN single point with band energies (36 atoms, 48 k-points, bands at 4 k-points): 15 s on 16 vCPUs (AMD EPYC).", "Our DFT code, r²SCAN DFPT Γ-point phonons, permittivity and Born charges with their ground state (36 atoms, 60 k-points, further k-points of its own for the field's response): 5.7 min on 16 vCPUs (AMD EPYC).", "pydefect, finite-size charge corrections, 63 runs: 2 to 6 s each on 4 vCPUs, summing to 2.8 min.", "Its runs, timed or not, include those on the perfect crystal, and the semilocal search for the defect's structures."]}}